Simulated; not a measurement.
{"formula": "K2RhBr2Cl4", "space_group": "I4/mmm", "property": "relaxed structure and formation energy", "method": {"name": "r²SCAN+rVV10", "program": "dft"}, "notes": ["A learned potential took the relaxation's first steps, and DFT finished it. No distortion of lower symmetry was looked for, except any that an order of spins or orbitals brings, so the crystal may be unstable against one.", "The hull is built from a list of measured and predicted phases of these elements, in the same method. Most of those were relaxed by a learned potential and then loosely by DFT, which in a few left the potential's cell as it was.", "In our tests the cohesive energies of 22 transition metals missed by 0.4 eV per atom on average, and a compound carries its elements' errors in proportion.", "The states at the Fermi level are averaged over about 0.1 eV.", "The formation energy is relative to bcc K, fcc Rh, solid Br₂ and Cl₂ molecules.", "Our list of phases has no other structure of this formula, so none was compared.", "Without a U, r²SCAN+rVV10 can turn an insulating oxide or halide with moments into a metal.", "The calculation leaves out spin–orbit coupling, which is strong on Rh, and can change or remove the moments, and with them the order and any gap.", "r²SCAN+rVV10 can give a metal moments that are too large, or that the real one lacks, and can choose the wrong order."], "structure": {"cell": {"a": 7.055, "c": 9.364}, "sites": [["K", "4d", 0, 0.5, 0.25], ["Rh", "2a", 0, 0, 0], ["Br", "4e", 0, 0, 0.2612], ["Cl", "8h", 0.2337, 0.2337, 0]], "relaxed_in": "r²SCAN+rVV10", "before_relaxation": {"source": "a calculated one from the Alexandria database", "space_group": "I4/mmm", "cell": {"a": 7.208, "c": 9.861}, "sites": [["K", "4d", 0, 0.5, 0.25], ["Rh", "2a", 0, 0, 0], ["Br", "4e", 0, 0, 0.2522], ["Cl", "8h", 0.2306, 0.2306, 0]]}}, "values": {"formation_energy_eV_per_atom": -1.37, "energy_above_hull_meV_per_atom": 35, "cohesive_energy_eV_per_atom": 3.13, "band_gap_eV": 0.0, "states_at_fermi_level_per_eV_per_atom": 0.53, "unenhanced_sommerfeld_coefficient_mJ_per_K2_per_mol_of_atoms": 1.24, "density_g_per_cm3": 3.44, "volume_Å3_per_atom": 25.9, "magnetic_order": "ferromagnetic", "kind_of_order_is_decided_in_this_method": true, "net_moment_μB_per_formula_unit": 1.0, "dimensions_of_bonding": 3, "is_polar": false, "nearest_neighbours_Å": {"Rh–Cl": 2.33, "Rh–Br": 2.45, "K–Cl": 3.42}, "neighbours": {"K": "8 Cl at 3.42 Å and 4 Br at 3.53 Å [KCl₈Br₄ cuboctahedron]", "Rh": "4 Cl at 2.33 Å and 2 Br at 2.45 Å [RhCl₄Br₂ octahedron]", "Br": "1 Rh at 2.45 Å and 4 K at 3.53 Å", "Cl": "1 Rh at 2.33 Å and 4 K at 3.42 Å"}, "lowest_mixture_of_other_formulas": [{"formula": "K3RhCl6", "space_group": "P2_1/c", "share_of_atoms": 0.741, "formation_energy_eV_per_atom": -1.784, "structure_is_from": "the Materials Project"}, {"formula": "RhBr3", "space_group": "C2/m", "share_of_atoms": 0.148, "formation_energy_eV_per_atom": -0.563, "structure_is_from": "the Materials Project"}, {"formula": "Br2", "share_of_atoms": 0.111}], "energy_above_that_mixture_meV_per_atom": 35}, "notes_on_the_results": {"on_the_method": {"known_error": "On compounds with a large volume per atom in our tests, it missed measured formation enthalpies by 0.06 eV per atom and volumes by 1.7% on average. Its competing phases and elements may have used any of our builds. Put on one zero, their energies agreed within 0.13 meV per atom in nine of ten, but about one magnetic run in fifty ended in another state."}}, "run_times": {"relaxation_and_ground_state": ["The learned potential PET-MAD, first guess at the structure, which DFT may not use (9 atoms): 15 s on 4 vCPUs (AMD EPYC).", "r²SCAN+rVV10 single point, 9 runs (9 atoms): from 6 s (5×5×5 k-mesh, light settings) to 21 s (128 k-points, spin-polarised, light settings) on 4 vCPUs (Intel Xeon), summing to 1.9 min.", "r²SCAN+rVV10 single point, 12 runs (spin-polarised): from 8 s (9 atoms, 256 k-points, light settings) to 2.5 min (36 atoms, 128 k-points) on 16 vCPUs (Intel Xeon), summing to 5.9 min.", "r²SCAN+rVV10 relaxation, 3 runs (9 atoms, spin-polarised): from 15 s (192 k-points, 7 steps) to 29 s (6×6×6 k-mesh, 8 steps) on 16 vCPUs (Intel Xeon), summing to 63 s.", "r²SCAN+rVV10 single point with band energies, 2 runs (9 atoms, 384 k-points, spin-polarised): 17 s (bands at 8 k-points) and 29 s (bands at 171 k-points) on 16 vCPUs (Intel Xeon).", "Together these used 2.2 vCPU-hours."]}}